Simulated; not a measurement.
{"formula": "Mg4Pd5In", "space_group": "P4/mmm", "property": "Bader charges", "method": {"name": "r²SCAN, with Bader's analysis of the density", "program": "our DFT code", "known_error": "In our tests on over 100 crystals, our DFT code's and VASP's mean charges of an element differed by 0.01 e in the median, and by about 0.3 e at most, in perchlorates, where our DFT code's match a calculation with all the electrons."}, "notes": ["Sites are numbered by element in the order of the structure's list, and are given only where an element's atoms differ by 0.05 e or more.", "A Bader charge is not an oxidation state: in a salt it's usually smaller, and in an alloy it also counts how the atoms share the space.", "Our own script averages the atoms' charges, and gives any maximum of the density on a bond between two like atoms of a non-metal or metalloid to those atoms.", "Electrons between the atoms, as in an electride, count as an atom's unless the density has a maximum there."], "structure": {"cell": {"a": 3.176, "c": 15.933}, "sites": [["Mg", "2g", 0, 0, 0.0983], ["Mg", "2g", 0, 0, 0.2951], ["Pd", "1c", 0.5, 0.5, 0], ["Pd", "2h", 0.5, 0.5, 0.1959], ["Pd", "2h", 0.5, 0.5, 0.3947], ["In", "1b", 0, 0, 0.5]], "relaxed_in": "r²SCAN", "starting_structure": "a calculated one from the Alexandria database"}, "values": {"mean_charges_e": {"Mg": 1.58, "Pd": -1.38, "In": 0.57}, "charges_of_unlike_sites_e": {"Pd1": -1.58, "Pd2": -1.59, "Pd3": -1.08}, "mean_basin_volumes_Å3": {"Mg": 5.5, "Pd": 24.5, "In": 16.2}}, "ground_state": {"method": "r²SCAN", "program": "our DFT code", "energy_above_hull_meV_per_atom": 18, "magnetic_order": "none"}, "run_times": {"this_property": ["Our DFT code, r²SCAN single point with Bader charges (10 atoms, 512 k-points): 21 s on 4 vCPUs (AMD EPYC)."]}}